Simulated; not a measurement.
{"formula": "Li2WO4", "space_group": "C2/c", "property": "electric field gradients and quadrupole couplings", "method": {"name": "r²SCAN", "program": "dft", "known_error": "In our tests on 74 crystals, 83 quadrupole couplings of various elements lay typically 10% from the measured ones, and within 25% four times in five, though small ones can be far off."}, "notes": ["The gradients are for atoms at rest. Vzz is the tensor's principal value of largest size. A coupling is the size of eQVzz/h, for the isotope's tabulated quadrupole moment Q (Stone, IAEA, INDC(NDS)-0833, 2021). A site's number counts its element's sites in the structure's order.", "Spin–orbit coupling is left out, which can move the gradients at and beside W. In our tests it moved some heavy elements' by next to nothing, and Bi's in Bi₂Se₃ by over half.", "We haven't compared a gradient at W with measurement, so the known error doesn't cover it.", "The remaining notes are on the crystal's structure and ground state.", "A real form can lie above another if it is made at high pressure or temperature. DFT can also misrank two forms, as r²SCAN puts rutile above anatase, and hcp Co above bcc.", "In a wide-gap oxide of Ti, V, Nb, Ta, Mo or W, the gap in r²SCAN is typically 0 to 15% below the measured edge of absorption, by our tests."], "caution": "Some of these results are doubtful; see the notes after them.", "structure": {"cell": {"a": 9.755, "b": 5.917, "c": 4.986, "beta": 91.23}, "sites": [["Li", "8f", 0.1982, 0.1492, 0.2572], ["W", "4e", 0, 0.6732, 0.25], ["O", "8f", 0.1073, 0.3994, 0.0616], ["O", "8f", 0.1273, 0.1417, 0.6212]], "relaxed_in": "r²SCAN", "starting_structure": "a measured one from the Crystallography Open Database"}, "values": {"sites": {"Li": {"Vzz_1e21_V_per_m2": 0.113, "asymmetry": 0.65, "Vzz_axis": "at 57° to its shortest bond (to O)", "isotope": "7Li", "quadrupole_coupling_size_MHz": 0.109, "highest_NQR_line_MHz": 0.058}, "W": {"Vzz_1e21_V_per_m2": -22.9, "asymmetry": 0.85}, "O1": {"Vzz_1e21_V_per_m2": 2.43, "asymmetry": 0.88, "isotope": "17O", "quadrupole_coupling_size_MHz": 1.5, "highest_NQR_line_MHz": 0.405}, "O2": {"Vzz_1e21_V_per_m2": -0.82, "asymmetry": 0.46, "isotope": "17O", "quadrupole_coupling_size_MHz": 0.508, "highest_NQR_line_MHz": 0.147}}}, "ground_state": {"method": "r²SCAN", "program": "dft", "energy_above_hull_meV_per_atom": 7, "magnetic_order": "none"}, "notes_on_the_results": {"notes": ["Where the asymmetry is near 1, Vzz's sign and axis say little.", "The remaining notes are on the crystal's structure and ground state.", "The crystal lies 7 meV per atom above another structure of this formula, a measured one (COD 2310515) in space group R-3."]}, "run_times": {"this_property": ["r²SCAN single point with electric field gradients (14 atoms, 256 k-points): 11 s on 4 vCPUs (AMD EPYC)."]}}